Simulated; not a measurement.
{"formula": "Ba2ZnZrTe5", "space_group": "Cmc2_1", "property": "effective masses", "method": {"name": "r²SCAN+rVV10 without spin–orbit coupling or phonons, as the bare bands' conductivity masses, averaged over each edge's carriers at 300 K", "program": "The DFT code and BoltzTraP2 26.3.1", "known_error": "In our tests against HSE06 with spin–orbit coupling, r²SCAN's mean masses were 8% off for the electrons of 12 semiconductors and 13% off for the holes of nine, which were mostly too light."}, "notes": ["A carrier's mass is the harmonic mean over directions.", "The distance to the next band is the least at one k-point, among the states within 0.1 eV of the edge.", "Spin–orbit coupling on its heavy atoms can change the masses markedly.", "Coordinates of k are in the reciprocal axes of the conventional cell.", "The remaining notes are on the crystal's structure and ground state.", "The ground state's two gaps alone don't show whether spin–orbit coupling has inverted the bands.", "With spin–orbit coupling a gap in r²SCAN+rVV10 is usually too narrow, unless the bands are inverted, so it needn't be nearer the real one than the gap without."], "caution": "The crystal's structure or ground state is in some doubt; see the notes after the results.", "structure": {"cell": {"a": 4.41, "b": 19.943, "c": 13.859}, "sites": [["Ba", "4a", 0, 0.1146, 0], ["Ba", "4a", 0, 0.1263, 0.3764], ["Zn", "4a", 0, 0.4386, 0.248], ["Zr", "4a", 0, 0.2053, 0.6737], ["Te", "4a", 0, 0.058, 0.6412], ["Te", "4a", 0, 0.2888, 0.0339], ["Te", "4a", 0, 0.3043, 0.3193], ["Te", "4a", 0, 0.3487, 0.6852], ["Te", "4a", 0, 0.4997, 0.4114]], "relaxed_in": "r²SCAN+rVV10", "starting_structure": "a calculated one from the Alexandria database"}, "values": {"electron_mass_mₑ": 0.49, "electron_masses_by_direction_mₑ": {"along a": 0.19, "along c": 1.4, "along b": 13}, "electron_density_of_states_mass_mₑ": 1.0, "effective_density_of_conduction_states_at_300_K_per_cm3": 2.6e+19, "conduction_bottom_at": "zone-boundary point k = (0, 1, 0)", "distance_to_the_next_conduction_band_eV": 0.08, "hole_mass_mₑ": 0.86, "hole_masses_by_direction_mₑ": {"along a": 0.78, "along c": 0.89, "along b": 0.91}, "hole_density_of_states_mass_mₑ": 1.3, "effective_density_of_valence_states_at_300_K_per_cm3": 3.6e+19, "valence_top_at": "Γ", "distance_to_the_next_valence_band_eV": 0.0}, "ground_state": {"method": "r²SCAN+rVV10", "program": "dft", "energy_above_hull_meV_per_atom": 25, "magnetic_order": "none"}, "notes_on_the_results": {"notes": ["The remaining notes are on the crystal's structure and ground state.", "In r²SCAN+rVV10, a gap as narrow as this crystal's is often half the real one, or less."]}, "run_times": {"this_property": ["r²SCAN+rVV10 single point with band energies, 6 runs (18 atoms, 80 k-points): from 25 s (bands at 28 k-points) to 1.7 min (bands at 320 k-points) on 16 vCPUs (AMD EPYC), summing to 7.1 min.", "BoltzTraP2, band interpolation and Boltzmann transport (18 atoms, 7 bands, 591 irreducible k-points): 16 s on 4 vCPUs (AMD EPYC).", "Together these used 1.9 vCPU-hours."]}}